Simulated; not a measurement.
{"formula": "Hf", "space_group": "P6_3/mmc", "property": "dilute substitutional solute", "of": {"solute": "Co"}, "method": {"name": "r²SCAN supercell, relaxed in a fixed cell and corrected for its strain", "program": "dft", "known_error": "In pure non-magnetic metals, plain r²SCAN missed 22 measured heats of solution by 0.13 eV on average and up to 0.5, 32 changes of volume by 0.6 Å³ and up to 3.8, with transition metals' the worst, and 18 bindings with a vacancy by 0.07 eV and up to 0.2, and all three heats at saturation were 0.3 to 0.7 eV too high."}, "notes": ["One atom of Co took the place of one of Hf in a supercell of 48 atoms that repeats every 10.1 Å, and the atoms were relaxed in the fixed cell.", "No site between the atoms was calculated. Each relaxation kept its starting symmetry, so a lower form with less would have been missed. Zero-point motion and the entropy of vibrations are left out.", "The values leave out spin–orbit coupling."], "caution": "The crystal's structure or ground state is in some doubt; see the notes after the results.", "values": {"replaces": "Hf", "heat_of_solution_from_its_element_eV": 1.2, "heat_of_solution_at_saturation_eV": 2.02, "change_of_volume_Å3_per_solute_atom": -11.3, "solute_moment_μB": 1.9}, "structure": {"cell": {"a": 3.198, "c": 5.047}, "sites": [["Hf", "2c", "1/3", "2/3", 0.25]], "relaxed_in": "r²SCAN", "starting_structure": "a measured one from the Crystallography Open Database"}, "ground_state": {"method": "r²SCAN", "program": "dft", "energy_above_hull_meV_per_atom": 0, "magnetic_order": "none"}, "notes_on_the_results": {"notes": ["Its heat of solution is 1.20 eV, counted from ferromagnetic fcc Co (space group Fm-3m, lower in r²SCAN than its usual form). At saturation the heat is 2.02 eV, with a chemical potential, counted from the element at 0 K, of −0.82 eV for Co, in equilibrium with solid HfCo from the Materials Project. The higher that is, the less dissolves. r²SCAN puts the magnetic metal Co too low in energy beside many of its compounds, so a heat that is counted from it may be some tenths of an eV too high, above all where the solute loses its moment.", "Relaxing moves the nearest atoms: 12 Hf by 0.06 Å inwards on average. By the cell's stress and the host's bulk modulus, each atom of Co would shrink the crystal by 11.3 Å³, or 50% of a mean atom's volume. For the fixed cell's strain, 0.03 eV has been taken off its energy there. The Co has a moment of 1.92 μB. A real solute's may fluctuate or be screened, which this calculation can't show, and its size and heat depend on it.", "The remaining notes are on the crystal's structure and ground state.", "Learned potentials relaxed some other structures of this formula and put them higher, and DFT didn't calculate them, so one may still be lower."]}, "run_times": {"this_property": ["Choice of a supercell: 3 s on 16 vCPUs (Intel Xeon).", "r²SCAN single point, 3 runs (2 atoms, 3,888 k-points): 6 to 7 s each on 4 vCPUs (AMD EPYC), summing to 20 s.", "r²SCAN single point, 2 runs (48 atoms, spin-polarised): 2.2 min (3×3×3 k-mesh) and 8.1 min (162 k-points) on 16 vCPUs (AMD EPYC).", "r²SCAN relaxation in a fixed cell, 3 runs (48 atoms, 3×3×3 k-mesh): from 94 s (4 steps) to 2.8 min (spin-polarised, 4 steps) on 16 vCPUs (AMD EPYC), summing to 5.9 min.", "Together these used 4.4 vCPU-hours.", "Its runs, timed or not, include those on the perfect crystal, but not any shared ones behind its elements' energies and its competing phases."]}}